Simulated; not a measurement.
{"formula": "SrLaIn6", "space_group": "P4/mmm", "property": "Bader charges", "method": {"name": "r²SCAN, with Bader's analysis of the density", "program": "our DFT code", "known_error": "In our tests on over 100 crystals, our DFT code's and VASP's mean charges of an element differed by 0.01 e in the median, and by about 0.3 e at most, in perchlorates, where our DFT code's match a calculation with all the electrons."}, "notes": ["A Bader charge is not an oxidation state: in a salt it's usually smaller, and in an alloy it also counts how the atoms share the space.", "Our own script averages the atoms' charges, and gives any maximum of the density on a bond between two like atoms of a non-metal or metalloid to those atoms.", "Electrons between the atoms, as in an electride, count as an atom's unless the density has a maximum there."], "values": {"mean_charges_e": {"Sr": 1.24, "La": 1.23, "In": -0.41}, "mean_basin_volumes_Å3": {"Sr": 19.1, "La": 24.1, "In": 29.5}}, "structure": {"cell": {"a": 4.796, "c": 9.569}, "sites": [["Sr", "1a", 0, 0, 0], ["La", "1b", 0, 0, 0.5], ["In", "1c", 0.5, 0.5, 0], ["In", "1d", 0.5, 0.5, 0.5], ["In", "4i", 0, 0.5, 0.2509]], "relaxed_in": "r²SCAN", "starting_structure": "a calculated one, made by putting other elements into a structure from the Materials Project or the Crystallography Open Database and relaxing it with the learned potential PET-OMat"}, "ground_state": {"method": "r²SCAN", "program": "our DFT code", "energy_above_hull_meV_per_atom": 62, "magnetic_order": "none"}, "run_times": {"this_property": ["Our DFT code, r²SCAN single point with Bader charges (8 atoms, 432 k-points): 22 s on 4 vCPUs (AMD EPYC)."]}}